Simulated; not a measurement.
{"formula": "CaCu3Pt4O12", "space_group": "Im-3", "property": "surface energy and band edges", "of": {"face": "(1 1 0)", "terminations": ["2 O, with O at 0.17 Å beneath it as cut", "2 O, with O at 0.89 Å beneath it as cut"]}, "method": {"name": "r²SCAN on a slab, with HSE06 for the band edges that are marked so", "program": "dft"}, "notes": ["The cut breaks 10.0 Pt–O (2.02 Å), 7.5 Ca–O (2.62 Å) and 2.5 Cu–O (1.93 Å) bonds per nm², for the two new faces together.", "The slab's two sides differ, so its energy and stress are their means, and any pair of numbers is in the order of the terminations.", "The slab is bare and stoichiometric. A learned potential (PET-OMat) chose its cut and starting positions, from which r²SCAN relaxed it, with its middle held.", "The values leave out spin–orbit coupling.", "The remaining notes are on the crystal's structure and ground state.", "The measured crystal that matches it was made under high pressure, and may be only metastable at normal pressure.", "r²SCAN binds monovalent Cu in oxides too weakly against divalent Cu and the metal, by about 0.1 eV for each Cu atom in our test against measurement. So it makes Cu₂O unstable against CuO and Cu, though the real one is stable.", "A non-collinear magnetic order, of which none was calculated, may be lower.", "r²SCAN can choose the wrong magnetic order, or give one to a crystal that really has none."], "caution": "Some of these results are doubtful; see the notes after them.", "structure": {"cell": {"a": 7.503}, "sites": [["Ca", "2a", 0, 0, 0], ["Cu", "6b", 0, 0.5, 0.5], ["Pt", "8c", 0.25, 0.25, 0.25], ["O", "24g", 0, 0.1687, 0.3062]], "relaxed_in": "r²SCAN", "starting_structure": "a measured one from the Crystallography Open Database", "slab": {"atoms": 80, "thickness_A": 21.2, "surface_cell": {"a": 6.5, "b": 6.5, "gamma": 109.5}}}, "values": {"mean_surface_energy_J_per_m2": null, "ionisation_energy_eV": null, "electron_affinity_eV": null}, "ground_state": {"method": "r²SCAN", "program": "dft", "energy_above_hull_meV_per_atom": 38, "magnetic_order": "antiferromagnetic"}, "notes_on_the_results": {"notes": ["Those differ slightly, which adds to the error of any difference between the runs, and can by itself fail a check.", "The slab, or the cell that it's set against, may not have kept the crystal's state of spins and orbitals, since the slab has under a quarter of that cell's gap. So its figures are unreliable, and none is given as a value.", "The remaining notes are on the crystal's structure and ground state.", "Without a U, the gap in r²SCAN of a compound with moments on an open d shell can be several times too narrow."], "on_the_method": {"known_error": "None applies, since it gives no value."}}, "run_times": {"this_property": ["The learned potential PET-OMat, first guess at the structure, which DFT may not use (40 atoms): 13 s on 4 vCPUs (AMD EPYC).", "The learned potential PET-OMat, screening and relaxations of candidate slabs, 4 runs: from 3.1 min (at most 96 atoms, 1 face) to 14 min (at most 189 atoms, 5 faces) on 16 vCPUs (AMD EPYC), summing to 27 min.", "r²SCAN single point, 18 runs (spin-polarised): from 31 s (40 atoms, 16 k-points, cell with vacuum) to 18 min (120 atoms, 36 k-points, cell with vacuum) on 16 vCPUs (AMD EPYC), summing to 2.0 h.", "r²SCAN single point, 8 runs (spin-polarised, cell with vacuum): from 8.9 min (120 atoms, 54 k-points) to 37 min (200 atoms, 36 k-points) on 32 vCPUs, summing to 2.9 h.", "r²SCAN relaxation in a fixed cell, 11 runs (spin-polarised, cell with vacuum): from 85 s (40 atoms, 16 k-points, 7 steps) to 20 min (120 atoms, 9 k-points, 14 steps) on 16 vCPUs (AMD EPYC), summing to 1.9 h.", "r²SCAN relaxation in a fixed cell, 3 runs (spin-polarised, cell with vacuum): from 25 min (120 atoms, 24 k-points, 8 steps) to 42 min (200 atoms, 16 k-points, 10 steps) on 32 vCPUs, summing to 1.7 h.", "r²SCAN single point with band energies, 3 runs (spin-polarised, cell with vacuum): from 18 min (120 atoms, 54 k-points, bands at 17 k-points) to 39 min (200 atoms, 36 k-points, bands at 14 k-points) on 32 vCPUs (Intel Xeon), summing to 94 min.", "r²SCAN single point with band energies, 2 runs (40 atoms, bands at 1 k-point, spin-polarised): 18 s (18 k-points) and 24 s (48 k-points) on 16 vCPUs (AMD EPYC).", "r²SCAN single point (200 atoms, 9 k-points, spin-polarised, cell with vacuum): 86 min on 32 vCPUs (AMD EPYC).", "HSE06 single point with band energies (40 atoms, 18 k-points, bands at 2 k-points, spin-polarised): 2.1 min on 32 vCPUs (AMD EPYC).", "HSE06 single point (40 atoms, 16 k-points, spin-polarised, cell with vacuum): 11 min on 16 vCPUs (AMD EPYC).", "HSE06 single point (80 atoms, 8 k-points, spin-polarised, cell with vacuum): 12 min on 32 vCPUs (AMD EPYC).", "Together these used 321 vCPU-hours.", "These runs were for 5 cuts of its faces together."]}}